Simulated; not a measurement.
{"formula": "ZnTe5", "space_group": "Cmmm", "property": "optical response and colour of a metal", "method": {"name": "r²SCAN+rVV10", "program": "dft", "known_error": "In our tests on 21 metals, its reflectance near 633 nm missed the measured one by 4 percentage points in the median, but by 19 to 28 in copper, TiN and AuAl₂, and in an earlier test by 38 in VN."}, "notes": ["The spectrum is that of independent particles, without local fields or spin–orbit coupling. The free electrons' damping isn't calculated, but taken as 0.1 eV. The transitions between bands are smeared by 0.1 eV, and their lifetimes, which would smooth peaks and dips, are left out.", "A reflectance is a flat surface's at normal incidence, and the colour is that of its mirror reflection in daylight. They and ε are means over polarisations. The film is free-standing and has that mean ε, and the sunlight is AM1.5G. The sphere is far smaller than the wavelength, and a value for a range is a mean over photon energy.", "The lowest plasmon is taken as the first energy at which ε₁ rises through zero with an ε₂ under 2, or under 5 if that zero is sharp. The strongest peak of energy loss can lie far higher. Over 8 eV ε₁ often grazes zero, so the plasmon can be many eV wide, and another zero could have counted. Its energy hasn't been tested against measurement."], "structure": {"cell": {"a": 4.136, "b": 14.205, "c": 6.08}, "sites": [["Zn", "2a", 0, 0, 0], ["Te", "2d", 0, 0, 0.5], ["Te", "4i", 0, 0.3635, 0], ["Te", "4j", 0, 0.3463, 0.5]], "relaxed_in": "r²SCAN+rVV10", "starting_structure": "a calculated one from the Alexandria database"}, "values": {"unscreened_plasma_energy_of_free_electrons_eV": 5.06, "least_unscreened_plasma_energy_over_polarisations_eV": 3.09, "polarisation_of_plasmon_and_onset": "along c", "lowest_plasmon_eV": 16.68, "interband_onset_eV": null, "reflectance_percent": {"450 nm": 69, "550 nm": 76, "633 nm": 79, "650 nm": 80}, "permittivity_at_633_nm": {"ε1": -21, "ε2": 17}, "interband_ε2": {"0.5 eV": 67, "0.75 eV": 53, "1 eV": 58, "1.25 eV": 56, "1.5 eV": 44, "2 eV": 15, "3 eV": 6.4, "5 eV": 4.1}, "plasmonic_quality_−ε1/ε2_at_633_nm": 1.3, "colour_CIELAB": {"L*": 90, "a*": 1, "b*": 7, "C*": 7}, "sunlight_absorbed_by_an_opaque_piece_percent": 26, "daylight_through_a_10_nm_film_percent": 27, "width_of_hyperbolic_range_eV": 0.0, "absorption_of_a_small_sphere_in_water_um2_per_um3": {"400 to 700 nm": 19, "700 to 1350 nm": 2.2}, "mean_interband_ε2_from_800_to_2500_nm": 55}, "ground_state": {"method": "r²SCAN+rVV10", "program": "dft", "energy_above_hull_meV_per_atom": 131, "magnetic_order": "none"}, "notes_on_the_results": {"notes": ["The free electrons' plasma energy is 5.06 eV (3.1 along a, 3.6 along b and 7.4 along c). The plasmon is given for light polarised along c, where the crystal conducts best. That polarisation's ε₁ first rises through zero at 5.69 eV, but with an ε₂ of 3.2 that is too damped to count as a plasmon. With such a loss a zero counts only if its width is under a fifth of its energy, and this one's width is 1.37 eV. The lowest zero that is sharp, or has little loss, is the plasmon at 16.68 eV.", "Up to 8 eV, the mean ε₂ of the transitions between bands has local peaks of 68 at 0.5 eV and 5.7 at 6.8 eV. For light polarised along c, the ε₂ of the transitions between bands is already over 1 at 0.3 eV, the lowest energy that is looked at, so no onset is given. A clear window, in which it stays under 1 just above the plasmon, is looked for only where the plasmon lies under 5 eV.", "At 633 nm, by axis, ε is −16 + 16i along a, −24 + 25i along b and −24 + 8.6i along c. Depending on the polarisation, it reflects 73% along a, 77% along b and 88% along c, a contrast of 15 points.", "Between 0.5 and 5 eV, a small sphere of it in water absorbs with its most prominent peak at 4.76 eV, where its cross-section for each volume is 109 μm² per μm³ and ε is −3.3 + 3.7i for the polarisation that absorbs most. The sphere's plasmon needs ε₁ near −3.5 and a small ε₂.", "From 0.38 eV to 1.43 eV, ε₁ is negative for one polarisation and positive for another, and that is the widest of several such stretches. But to count as hyperbolic it has to be larger in size than ε₂ in both, and no such range is 0.05 eV wide. Within that stretch it comes nearest at 0.55 eV, where ε is 38 + 44i along a, 14 + 51i along b and −162 + 150i along c."]}, "run_times": {"this_property": ["r²SCAN+rVV10 single point with independent-particle optics (6 atoms, 360 k-points, 180-point k-mesh for the optics, 97 bands, k·p interpolation between the k-points): 1.7 min on 4 vCPUs (Intel Xeon)."]}}